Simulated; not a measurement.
{"formula": "Eu2MgReO6", "space_group": "P2_1/c", "property": "band gap", "method": {"name": "HSE06, without phonons or spin–orbit coupling", "program": "our DFT code", "known_error": "In our tests on three rock-salt chalcogenides of divalent europium, HSE06's gap was 1 to 1.5 eV narrower than the measured one, and we have no test on its other compounds."}, "notes": ["With divalent europium this gap depends on the code: VASP's is usually about 0.3 eV narrower than our DFT code's.", "HSE06 with spin–orbit coupling isn't set up here for magnets.", "Spin–orbit coupling, which is left out, may change this gap.", "Coordinates of k are in the reciprocal axes of the conventional cell.", "The remaining notes are on the crystal's structure and ground state.", "r²SCAN can make the volume of a compound of divalent Eu 5% too small.", "The magnetic orders were compared without spin–orbit coupling, which is strong on Re, and can change which is lowest.", "r²SCAN can give a metal moments that are too large, or that the real one lacks, and can choose the wrong order."], "caution": "Some of these results are doubtful; see the notes after them.", "structure": {"cell": {"a": 5.515, "b": 5.591, "c": 9.588, "beta": 125.27}, "sites": [["Eu", "4e", 0.2426, 0.0387, 0.7497], ["Mg", "2a", 0, 0, 0], ["Re", "2d", 0.5, 0, 0.5], ["O", "4e", 0.1802, 0.2024, 0.4619], ["O", "4e", 0.256, 0.715, 0.4593], ["O", "4e", 0.3318, 0.0189, 0.2563]], "relaxed_in": "r²SCAN", "starting_structure": "a guess, made by putting other elements into another crystal's structure, and relaxing or resizing it with learned potentials"}, "values": {"band_gap_eV": 0.12, "gap_type": "direct", "valence_top_at": "zone-boundary point k = (0.5, 0, −1)", "conduction_bottom_at": "zone-boundary point k = (0.5, 0, −1)", "least_direct_gap_eV": 0.12, "band_gap_with_spin_orbit_eV": null}, "ground_state": {"method": "r²SCAN", "program": "our DFT code", "energy_above_hull_meV_per_atom": 0, "band_gap_eV": 0.0, "band_gap_with_spin_orbit_eV": 0.0, "magnetic_order": "ferromagnetic"}, "notes_on_the_results": {"notes": ["Both edges belong to the majority spin.", "HSE06 can hold up moments and open a false gap in a compound of a 4d or 5d metal that is really a metal, as many ruthenates and molybdates are.", "The remaining notes are on the crystal's structure and ground state.", "Learned potentials relaxed some other structures of this formula and put them higher, and DFT didn't calculate them, so one may still be lower.", "r²SCAN puts europium's filled 4f states too high, which often closes a gap, and then makes its magnetic order unreliable. In that functional the crystal's electrons nearly fill whole bands, so the real one may well be a semiconductor."]}, "run_times": {"this_property": ["Our DFT code, HSE06 single point with band energies, 3 runs (20 atoms, 64 k-points, spin-polarised): from 22 min (bands at 9 k-points) to 78 min (bands at 5 k-points) on 16 vCPUs (Intel Xeon), summing to 2.8 h.", "Our DFT code, PBEsol+U single point, 3 runs (20 atoms, 12 k-points, spin-polarised): 33 s to 4.2 min each on 4 vCPUs (Intel Xeon), summing to 5.4 min.", "Our DFT code, PBEsol+U search for the lowest filling of the orbitals (20 atoms, 12 k-points, spin-polarised, light settings): 5.0 min on 4 vCPUs (Intel Xeon).", "Our DFT code, PBEsol+U single point, 2 runs (20 atoms, 12 k-points, spin-polarised): 14 to 16 s each on 4 vCPUs (Intel Xeon).", "Together these used 45 vCPU-hours."]}}